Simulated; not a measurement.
{"formula": "Fe3Ni2Ir4", "space_group": "C2/m", "property": "Bader charges", "method": {"name": "r²SCAN, with Bader's analysis of the density", "program": "our DFT code", "known_error": "In our tests on over 100 crystals, our DFT code's and VASP's mean charges of an element differed by 0.01 e in the median, and by about 0.3 e at most, in perchlorates, where our DFT code's match a calculation with all the electrons."}, "notes": ["Sites are numbered by element in the order of the structure's list, and are given only where an element's atoms differ by 0.05 e or more.", "A Bader charge is not an oxidation state: in a salt it's usually smaller, and in an alloy it also counts how the atoms share the space.", "Our own script averages the atoms' charges, and gives any maximum of the density on a bond between two like atoms of a non-metal or metalloid to those atoms.", "Electrons between the atoms, as in an electride, count as an atom's unless the density has a maximum there.", "The values leave out spin–orbit coupling.", "The remaining notes are on the crystal's structure and ground state.", "r²SCAN puts the magnetic metals Cr, Fe and Co too low in energy beside many of their compounds, so one that has been made can seem unstable, most of all where that element is among its competing phases.", "r²SCAN can give a metal moments that are too large, or that the real one lacks, and can choose the wrong order."], "values": {"mean_charges_e": {"Fe": 0.66, "Ni": 0.02, "Ir": -0.51}, "charges_of_unlike_sites_e": {"Ir1": -0.44, "Ir2": -0.57}, "mean_basin_volumes_Å3": {"Fe": 9.8, "Ni": 11.2, "Ir": 16.0}}, "structure": {"cell": {"a": 13.576, "b": 2.69, "c": 7, "beta": 115.26}, "sites": [["Fe", "2a", 0, 0, 0], ["Fe", "4i", 0.1464, 0, 0.671], ["Ni", "4i", 0.3308, 0, 0.0086], ["Ir", "4i", 0.1893, 0, 0.3239], ["Ir", "4i", 0.4809, 0, 0.6722]], "relaxed_in": "r²SCAN", "starting_structure": "a calculated one from the Alexandria database"}, "ground_state": {"method": "r²SCAN", "program": "our DFT code", "energy_above_hull_meV_per_atom": 102, "magnetic_order": "antiferromagnetic"}, "run_times": {"this_property": ["Our DFT code, r²SCAN single point with Bader charges (18 atoms, 432 k-points, spin-polarised): 1.9 min on 16 vCPUs (AMD EPYC)."]}}